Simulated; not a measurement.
{"film": "amorphous Ga₂O₃", "defect": "one added H", "method": "Plane-wave PAW DFT in VASP 6.6.1, with the potentials In_d, Ga_d_GW, Zn, O and H, at 450 eV, in a periodic amorphous cell of about 72 metal atoms, made self-consistent at the one k-point (¼, ¼, ¼). Each run begins with a rough one in PBEsol, which in a charged cell gives a BRMIX warning, as it starts from neutral atoms. Every run is a single point at a structure that r²SCAN relaxed in our DFT code, in a cell that a learned potential had quenched. A defect's structure is a minimum from a search about one site. It needn't be the lowest there, nor its charge the stable one. The cell has one defect for about 100 O, and a uniform background cancels any charge. Its O are matched to the perfect film's by the least movement, which also names any vacant site, and a distance from the defect is from the nearest of that site and its H. r²SCAN and LAK are meta-GGAs, and HSE06 is a screened hybrid. A shift is a core electron's binding energy, as XPS sees it, less its element's mean in the perfect cell. An initial-state shift has no hole, and is that of the depth of r²SCAN's 1s level, for the metals too. A shift with the hole comes from the cost in total energy of taking an electron from one atom's O 1s, In 3d, Ga 2p or Zn 2p shell and out of the cell, while the valence electrons relax, without spin, and the atoms and the other core electrons are held. That cost less the 1s level's depth is set against its mean over eight O, or two atoms of that metal, drawn at random from the perfect cell, and the difference is added to the initial-state shift. A defect's cell is aligned with the perfect one on the levels of the half of the atoms that lie furthest from the defect. The atoms described are any hydroxyl's O, the nearest metal to any H on metal and, where electrons are trapped, the nearby metal or pair of metals whose spheres gain most s electrons in r²SCAN. Beside an H, those must also match the metals that hold the electrons in our DFT code. If that leaves no O or no metal, the most changed one is added, which is that within 4 Å whose 1s level the defect moves most, up or down. In, Ga and Zn count as bonded to O within 2.65, 2.35 and 2.5 Å, and to H within 2.45, 2.2 and 2.25, and H to O within 1.3.", "film's_making": "The film is modelled by 8 cubic, periodic and stoichiometric cells of 180 atoms, with no surface and no hydrogen of their own. A learned potential cooled each from a melt, at 10 K/ps from 1,900 to 700 K, at no pressure. r²SCAN relaxed the cells to zero pressure, though a cube keeps a shear stress of about 1 GPa, and aged them: it put a vacancy (neutral, and +2) or a proton at each O, or a hydride beside each metal atom, relaxed, undid that and relaxed again, and kept any form that was over 0.04 eV lower with no O–O or metal–metal bond. A wider search can still find lower ones. A sputtered or ALD film isn't made so, and its structure may differ.", "known_errors": "An initial-state shift can have the wrong sign beside a defect: in our first 450 or so defects, r²SCAN's hole added 0.4 to 1.0 eV at a hydroxyl, and took 0.3 to 1.0 eV from a metal with trapped electrons, 0.2 ± 0.1 from a hydride's metal and 0.1 ± 0.2 from an O beside a vacancy. Beside a charged defect that was alone, with no free carriers, the shifts would be roughly 0.2 eV higher for each positive charge and lower for each negative one, which can be 100% of them, and that isn't added. The few drawn atoms leave the zero of the shifts with a hole unsure by about 0.04 eV, or 8% of a shift of 0.5 eV. In five defects' cells, a cutoff of 600 eV or four k-points moved r²SCAN's shifts by at most 0.01 eV, or 2% of their mean size. Between gases, such shifts were within about 5% of those of PySCF with all electrons, though each metal had only two or three gases. No larger cell was tried, and no second code has repeated a film.", "lab_check": "Against hydroxyls' measured O 1s shifts in eight crystalline hydroxides and oxyhydroxides, r²SCAN's were 14% (0.16 eV) off on average, mostly too small, which passes our bar of 25%. LAK's and HSE06's were 12% off. In amorphous InGaZnO₄, ZnGa₂O₄ and ZnAl₂O₄, seven separations of O 1s from a metal's line, less the same in that metal's own oxide, were 92% (0.23 eV) off in r²SCAN, which misses that bar, though the sources themselves scatter by 0.1 to 0.3 eV. The shifts of metal–metal bonds in GaSe and InSe had the right sign and were 33% too small, but are too few for a test. No shift at a vacancy or a hydride was checked.", "series": "XPS shifts: added H atoms in amorphous Ga₂O₃", "cell": {"name": "cell 7, site 75", "atoms_with_no_defect": "Ga72 O108", "side_Å": 12.8, "film's_density_g/cm³": 5.26}, "charge": "−1", "hydrogen_is": "a hydroxyl", "atoms_within_4_Å_of_the_defect_or_described_below,_by_their_numbers_in_this_cell,_xyz_in_Å": "H 180: 0.00 0.00 0.00; O 161: -0.64 0.70 0.27; O 84: 0.95 -1.42 0.43; Ga 22: 0.48 -0.56 2.15; O 79: 1.56 0.06 -1.67; Ga 33: -2.18 0.30 -0.76; O 174: 1.55 0.96 1.51; Ga 60: 0.71 2.23 0.43; Ga 26: 0.26 -1.10 -2.23; O 75: -1.45 -0.45 -2.20; Ga 63: 2.69 -1.08 -0.36; Ga 15: -0.30 -2.98 0.11; O 104: 0.36 2.68 -1.33; O 110: -1.31 -1.14 2.54; Ga 54: -2.25 -2.11 1.18; O 149: 0.22 -2.84 -1.68; O 120: -3.24 -0.67 0.47; Ga 67: 1.52 1.75 -2.47; O 134: -0.20 3.20 1.70; O 129: -3.33 1.69 -0.42; O 138: 0.34 0.57 3.70; O 160: -2.49 2.00 2.17; O 142: 1.64 -1.93 2.95; O 98: 3.91 0.37 0.15; Ga 16: 3.34 1.41 1.60", "about_this_form": ["Its H is bonded as at charge +1, and metals nearby trap the two further electrons. Except in Ga-rich films with no In, such forms nearly always lie over their site's form at +1 in HSE06, even with the Fermi level at the conduction edge.", "The film doesn't go back once this defect is undone, so its changes include a lasting rearrangement."], "atoms": [{"line": "O 1s of atom 161", "is": "a hydroxyl's O", "neighbours_(and_how_many_O_each_metal_has)": "Ga at 1.89 Å (4 O), Ga at 2.05 Å (5 O); H at 0.985 Å", "from_the_defect_Å": 0.99, "in_the_perfect_film": "Ga at 1.83 Å (4 O), Ga at 1.92 Å (5 O), Ga at 1.96 Å (6 O)", "moved_from_there_Å": 0.32, "initial-state_shift_in_r²SCAN_eV": 0.53, "of_which_the_change_from_the_perfect_film_eV": 1.15, "shift_with_the_hole_eV": {"r²SCAN": 1.0, "LAK": 1.13, "HSE06": 0.99}}, {"line": "Ga 2p of atom 15", "is": "a metal with a share of the trapped electrons", "neighbours": "O at 1.86, 1.87, 2.03 and 2.28 Å; nearest metal Ga at 2.40 Å", "from_the_defect_Å": 3.0, "in_the_perfect_film": "O at 1.82, 1.85, 1.85, 1.92 and 2.21 Å; nearest metal Ga at 2.82 Å", "moved_from_there_Å": 0.42, "s_electrons_gained_in_r²SCAN": 0.1, "initial-state_shift_in_r²SCAN_eV": -0.28, "of_which_the_change_from_the_perfect_film_eV": 0.2, "shift_with_the_hole_eV": {"r²SCAN": -0.62, "LAK": -0.66, "HSE06": -0.67}}, {"line": "Ga 2p of atom 54", "is": "a metal with a share of the trapped electrons", "neighbours": "O at 1.87, 1.88 and 1.91 Å; nearest metal Ga at 2.40 Å", "from_the_defect_Å": 3.31, "in_the_perfect_film": "O at 1.80, 1.82, 1.82 and 1.83 Å; nearest metal Ga at 3.04 Å", "moved_from_there_Å": 0.55, "s_electrons_gained_in_r²SCAN": 0.08, "initial-state_shift_in_r²SCAN_eV": -0.22, "of_which_the_change_from_the_perfect_film_eV": 0.1, "shift_with_the_hole_eV": {"r²SCAN": -0.54, "LAK": -0.58, "HSE06": -0.58}}], "other_atoms_within_4_Å": {"columns": "the atom (and its neighbours), its distance from the defect in Å, its initial-state shift in r²SCAN, and the change in that from the perfect film, in eV", "rows": ["O 84 (Ga3, was Ga4) 1.76 -0.16 0.09", "Ga 22 (5 O, was 6 O) 2.27 0.24 0.27", "O 79 (Ga3) 2.28 0.44 0.04", "Ga 33 (4 O) 2.32 0.10 0.31", "O 174 (Ga3, was Ga4) 2.36 -0.02 -0.20", "Ga 60 (5 O) 2.38 0.09 0.04", "Ga 26 (4 O, was 5 O) 2.50 0.08 0.21", "O 75 (Ga2) 2.67 -0.24 0.12", "Ga 63 (5 O, was 6 O) 2.92 0.45 -0.04", "O 104 (Ga3) 3.01 0.43 0.03", "O 110 (Ga3) 3.08 -0.09 -0.17", "O 149 (Ga3) 3.31 -0.02 0.12", "O 120 (Ga3) 3.34 0.16 -0.13", "Ga 67 (4 O) 3.38 -0.03 -0.01", "O 134 (Ga3) 3.63 0.24 0.09", "O 129 (Ga3) 3.76 0.19 0.15", "O 138 (Ga3) 3.76 0.07 -0.04", "O 160 (Ga3) 3.86 -0.12 0.07", "O 142 (Ga3) 3.89 0.56 0.07", "O 98 (Ga3) 3.93 0.24 0.34", "Ga 16 (5 O) 3.96 0.23 0.05"]}, "initial-state_shifts_in_r²SCAN_of_the_cell's_107_O_other_than_a_hydroxyl's": {"mean_change_from_the_perfect_film_of_the_14_within_4_Å_eV": 0.04, "greatest_eV": {"here": 0.78, "at_the_same_sites_in_the_perfect_film": 0.9}, "number_over_+0.8_eV": {"here": 0, "at_the_same_sites_in_the_perfect_film": 2}}, "rough_addition_to_the_shifts_beside_the_defect_if_it_were_alone,_with_no_background_or_free_carriers,_as_a_point_charge_in_the_film's_calculated_static_permittivity_eV": -0.24, "mean_seconds_for_one_hole_on_16_vCPUs,_with_the_last_two_starting_from_r²SCAN's_orbitals": {"the start in PBEsol": 305, "r²SCAN": 394, "LAK": 412, "HSE06": 3156}, "run_times": ["r²SCAN ground state, with core levels and field gradients, in VASP, 2 runs (180 to 181 atoms): 559 to 1,113 s each on 16 vCPUs (AMD EPYC, Intel Xeon).", "single points with a core hole in r²SCAN, then LAK, then HSE06, in VASP, 3 runs (181 atoms): 3,950 to 4,678 s each on 16 vCPUs (AMD EPYC).", "LAK ground state, with core levels and field gradients, in VASP (181 atoms): 759 s on 16 vCPUs (AMD EPYC).", "HSE06 ground state, with core levels and field gradients, in VASP (181 atoms): 2,990 s on 16 vCPUs (Intel Xeon)."]}